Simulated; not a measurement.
{"formula": "Ag4CuCl5", "space_group": "R3m", "property": "band gap", "method": {"name": "HSE06, without phonons or spin–orbit coupling, but for the values that name the coupling", "program": "dft", "known_error": "In our tests on 80 compounds of Cu or Ag, HSE06 missed the measured gap by 0.35 eV on average, and was usually too narrow."}, "notes": ["The remaining notes are on the crystal's structure and ground state.", "r²SCAN binds monovalent Cu in halides too weakly against divalent Cu and the metal, by 0.3 to 0.5 eV for each Cu atom in our tests against measurement. So it makes the real CuCl, CuBr and CuI unstable, and halides with less Cu too stable."], "structure": {"cell": {"a": 3.831, "c": 55.392}, "sites": [["Ag", "3a", 0, 0, 0], ["Ag", "3a", 0, 0, 0.1943], ["Ag", "3a", 0, 0, 0.4029], ["Ag", "3a", 0, 0, 0.5972], ["Cu", "3a", 0, 0, 0.7953], ["Cl", "3a", 0, 0, 0.0446], ["Cl", "3a", 0, 0, 0.2389], ["Cl", "3a", 0, 0, 0.4477], ["Cl", "3a", 0, 0, 0.6418], ["Cl", "3a", 0, 0, 0.8359]], "relaxed_in": "r²SCAN+rVV10", "starting_structure": "a calculated one from the Alexandria database"}, "values": {"band_gap_eV": 1.83, "gap_type": "direct", "valence_top_at": "Γ", "conduction_bottom_at": "Γ", "least_direct_gap_eV": 1.83, "band_gap_with_spin_orbit_eV": 1.78}, "ground_state": {"method": "r²SCAN+rVV10", "program": "dft", "energy_above_hull_meV_per_atom": 89, "band_gap_eV": 0.46, "magnetic_order": "none"}, "notes_on_the_results": {"notes": ["The gap with spin–orbit coupling is HSE06's, less the 0.05 eV that the coupling takes from the gap in r²SCAN on this structure."]}, "run_times": {"this_property": ["HSE06 single point with band energies (10 atoms, 100 k-points, bands at 2 k-points): 73 s on 16 vCPUs (Intel Xeon).", "r²SCAN single point, 2 runs (10 atoms): 7 s (49 k-points) and 18 s (196 k-points) on 4 vCPUs (Intel Xeon).", "r²SCAN single point with band energies, 2 runs (10 atoms, 121 k-points): 16 s (bands at 8 k-points) and 29 s (bands at 63 k-points) on 4 vCPUs (Intel Xeon).", "r²SCAN+SOC single point with band energies (10 atoms, 100 k-points, with a search for the band edges over many further k-points): 17 s on 16 vCPUs (AMD EPYC).", "Together these used 29 vCPU-minutes.", "Of these, the runs added for a study of the band edges with spin–orbit coupling (methods run: r²SCAN, r²SCAN+SOC) used 9.2 vCPU-minutes.", "A calculation may also rest on runs that weren't added for it."]}}